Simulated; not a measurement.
{"formula": "Eu2Sc2Sn2O", "space_group": "I4/mmm", "property": "electric field gradients and quadrupole couplings", "method": {"name": "r²SCAN", "program": "dft", "known_error": "In our tests on 74 crystals, none a known magnet or with a U, 83 quadrupole couplings lay typically 10% from the measured ones, but small ones can be far off, and in four salts with nearly degenerate d orbitals Fe's Mössbauer splittings were mostly 1.6 to 3 times too large."}, "notes": ["The gradients are for atoms at rest. Vzz is the tensor's principal value of largest size. A coupling is the size of eQVzz/h, for the isotope's tabulated quadrupole moment Q (Stone, IAEA, INDC(NDS)-0833, 2021).", "Spin–orbit coupling is left out, which can move the gradients at and beside Eu and Sn. In our tests it moved some heavy elements' by next to nothing, and Bi's in Bi₂Se₃ by over half.", "We haven't compared a gradient at Eu with measurement, so the known error doesn't cover it.", "The gradients are those of the magnetic state, whose order, uneven filling of the orbitals or slight distortion can give a site a gradient or an asymmetry that the structure's symmetry forbids. Where it makes a site's atoms differ, the largest is given. An NQR line leaves out the hyperfine field of that order, which would split it.", "The remaining notes are on the crystal's structure and ground state.", "r²SCAN can make the volume of a compound of divalent Eu 5% too small. It also binds trivalent Eu too weakly, by about 0.6 eV for each Eu atom beyond its usual error, in our test against measurement.", "r²SCAN can choose the wrong magnetic order in a metal."], "caution": "Some of these results are doubtful; see the notes after them.", "structure": {"cell": {"a": 4.512, "c": 16.614}, "sites": [["Eu", "4e", 0, 0, 0.1667], ["Sc", "4c", 0, 0.5, 0], ["Sn", "4e", 0, 0, 0.3747], ["O", "2a", 0, 0, 0]], "relaxed_in": "r²SCAN", "starting_structure": "a guess, made by putting other elements into another crystal's structure, and relaxing or resizing it with learned potentials"}, "values": {"sites": {"Eu": {"Vzz_1e21_V_per_m2": 3.57, "asymmetry": 0.0, "isotope": "151Eu", "quadrupole_coupling_size_MHz": 78.0, "highest_NQR_line_MHz": 23.4}, "Sc": {"Vzz_1e21_V_per_m2": -1.12, "asymmetry": 0.03, "Vzz_axis": "at right angles to c (towards a neighbouring O)", "isotope": "45Sc", "quadrupole_coupling_size_MHz": 5.96, "highest_NQR_line_MHz": 1.28}, "Sn": {"Vzz_1e21_V_per_m2": -0.55, "asymmetry": 0.0}, "O": {"Vzz_1e21_V_per_m2": -0.24, "asymmetry": 0.0, "isotope": "17O", "quadrupole_coupling_size_MHz": 0.149, "highest_NQR_line_MHz": 0.045}}}, "ground_state": {"method": "r²SCAN", "program": "dft", "energy_above_hull_meV_per_atom": 0, "magnetic_order": "ferromagnetic", "kind_of_order_is_decided_in_this_method": false}, "notes_on_the_results": {"notes": ["Among the atoms of Sc, Vzz lies along 2 different directions.", "At Eu, Sn and O, a coarser mesh of k-points may change the gradient by up to a quarter, or by 0.04 × 10²¹ V/m² where it is small.", "The remaining notes are on the crystal's structure and ground state.", "The magnetic order is undecided, since the lowest states are too close to rank with confidence.", "r²SCAN puts europium's filled 4f states too high, which often closes a gap, and then makes its magnetic order unreliable. In that functional the crystal's electrons nearly fill whole bands, so the real one may well be a semiconductor.", "Spin–orbit coupling takes the ground state's density of states at the Fermi level from 0.16 to 0.37 per eV per atom."]}, "run_times": {"this_property": ["r²SCAN single point with electric field gradients, 2 runs (7 atoms, spin-polarised): 33 s (1,125 k-points) and 85 s (2,352 k-points) on 16 vCPUs (Intel Xeon)."]}}